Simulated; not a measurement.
{"formula": "Ca2Rh3Ir3B4", "space_group": "P2/m", "property": "Mössbauer parameters", "of": {"nucleus": "193Ir"}, "method": {"name": "r²SCAN", "program": "dft", "known_error": "These runs use's own PAW data, which differ from the ground state's."}, "notes": ["Spin–orbit coupling is left out, which can move the gradients at and beside Ir. In our tests it moved some heavy elements' by next to nothing, and Bi's in Bi₂Se₃ by over half.", "Where the asymmetry is near 1, the signs and Vzz's axis say little."], "caution": "Some of these results are doubtful; see the notes after them.", "values": {"sites": {"Ir1": {"isomer_shift_mm_per_s": -0.08, "quadrupole_splitting_mm_per_s": 1.38, "Vzz_1e21_V_per_m2": 7.75, "asymmetry": 0.99}, "Ir2": {"isomer_shift_mm_per_s": -0.05, "quadrupole_splitting_mm_per_s": 1.57, "Vzz_1e21_V_per_m2": 8.89, "asymmetry": 0.97}}, "mean_isomer_shift_mm_per_s": -0.06}, "structure": {"cell": {"a": 5.574, "b": 2.919, "c": 9.686, "beta": 90.13}, "sites": [["Ca", "2m", 0.2505, 0, 0.2502], ["Rh", "1b", 0, 0.5, 0], ["Rh", "1e", 0.5, 0.5, 0], ["Rh", "1f", 0, 0.5, 0.5], ["Ir", "1h", 0.5, 0.5, 0.5], ["Ir", "2n", 0.2491, 0.5, 0.7507], ["B", "2m", 0.2495, 0, 0.9164], ["B", "2m", 0.2508, 0, 0.5842]], "relaxed_in": "r²SCAN", "starting_structure": "a calculated one, made by putting other elements into a structure from the Materials Project or the Crystallography Open Database and relaxing it with the learned potential PET-OMat"}, "ground_state": {"method": "r²SCAN", "program": "dft", "energy_above_hull_meV_per_atom": 11, "magnetic_order": "none"}, "notes_on_the_results": {"notes": ["The parameters are for atoms at rest. Velocities are for the γ ray of 73 keV. The splitting has the sign of eQVzz, for the ground level's tabulated quadrupole moment Q of +751 mb (Stone, IAEA, INDC(NDS)-0833, 2021). A site's number counts its element's sites in the structure's order.", "At Ir1, a coarser mesh of k-points changes the quadrupole splitting by 0.06 mm/s.", "At Ir1 the asymmetry is so near 1 that the quadrupole splitting and Vzz have no sign.", "At Ir2 the asymmetry is so near 1 that the quadrupole splitting and Vzz have no sign.", "By Löwdin's projections in the DFT code, Ir1's d orbitals hold 7.89 electrons, and dxy + dx²−y² − (dxz + dyz)/2 − dz² is −0.49, with z along the axis of Vzz; Ir2's d orbitals hold 7.89 electrons, and dxy + dx²−y² − (dxz + dyz)/2 − dz² is +0.30, with z along the axis of Vzz. These counts move charge from anions to cations, so they compare only between sites with like neighbours, and to about 0.03 electron. A positive imbalance makes Vzz more positive, but uneven p orbitals, which aren't counted, often outweigh it.", "The isomer shift is against Ir metal, from the density at the nucleus by a straight line that is fitted to the measured shifts of 7 sites. So few sites make the known error itself unsure, and five of them are complex ions, which we calculated in salts of our own choice."]}, "run_times": {"this_property": ["r²SCAN single point with electric field gradients (12 atoms, 1,190 k-points): 76 s on 4 vCPUs (Intel Xeon).", "r²SCAN single point with electric field gradients on a coarser k-mesh as a check (12 atoms, 540 k-points): 83 s on 4 vCPUs (Intel Xeon).", "r²SCAN single point (12 atoms, 540 k-points): 13 s on 16 vCPUs (AMD EPYC).", "Together these used 14 vCPU-minutes."]}}